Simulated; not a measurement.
{"formula": "Ti2PdPtGe2", "space_group": "Pm", "property": "relaxed structure and formation energy", "method": {"name": "r²SCAN", "program": "dft", "known_error": "On alloys and other crystals with few anions or none in our tests, it missed measured formation enthalpies by 0.05 eV per atom and volumes by 1.5% on average. Its competing phases and elements may have used any of our builds. Put on one zero, their energies agreed within 0.13 meV per atom in nine of ten, but about one magnetic run in fifty ended in another state."}, "notes": ["A learned potential took the relaxation's first steps, and DFT finished it. No distortion of lower symmetry was looked for, except any that an order of spins or orbitals brings, so the crystal may be unstable against one.", "The values with spin–orbit coupling rest on a further run, with no atom moved. All the others leave it out.", "The hull is built from a list of measured and predicted phases of these elements, in the same method. Most of those were relaxed by a learned potential and then loosely by DFT, which in a few left the potential's cell as it was.", "In our tests the cohesive energies of 22 transition metals missed by 0.4 eV per atom on average, and a compound carries its elements' errors in proportion.", "A label such as Ti1 counts that element's sites, in the structure's order.", "Our list of phases has no other structure of this formula, so none was compared.", "In an intermetallic compound, boride, carbide or silicide of a transition metal, the gap in r²SCAN can be too wide as well as too narrow."], "values": {"formation_energy_eV_per_atom": -0.822, "energy_above_hull_meV_per_atom": 33, "cohesive_energy_eV_per_atom": 5.31, "band_gap_eV": 0.92, "gap_is_direct": false, "least_direct_gap_eV": 0.98, "density_g_per_cm3": 8.63, "volume_Å3_per_atom": 17.4, "magnetic_order": "none", "formation_energy_with_spin_orbit_eV_per_atom": -0.821, "band_gap_with_spin_orbit_eV": 0.84, "least_direct_gap_with_spin_orbit_eV": 0.9, "dimensions_of_bonding": 3, "is_polar": true, "nearest_neighbours_Å": {"Pd–Ge": 2.55, "Ti–Pd": 2.56, "Pt–Ge": 2.57}, "neighbours": {"Ti1": "4 Pd (2 at 2.56 and 2 at 2.57 Å) and 6 Ge (2 at 2.95 and 4 at 2.96 Å)", "Ti2, Ti5 and Ti8": "2 Pd at 2.57 Å, 2 Pt at 2.57 Å and 6 Ge at 2.95 to 2.98 Å", "Ti3, Ti4 and Ti6": "1 Pd at 2.56 to 2.57 Å, 3 Pt at 2.57 Å and 6 Ge at 2.96 to 2.98 Å", "Ti7": "3 Pd (1 at 2.56 and 2 at 2.57 Å), 1 Pt at 2.57 Å and 6 Ge (3 at 2.95, 2 at 2.97 and 1 at 2.98 Å)", "Pd1, Pd2, Pd3 and Pd4": "4 Ge at 2.55 to 2.57 Å and 4 Ti at 2.56 to 2.57 Å", "Pt1, Pt2, Pt3 and Pt4": "4 Ge at 2.57 to 2.59 Å and 4 Ti at 2.57 Å", "Ge1": "1 Pd at 2.56 Å, 3 Pt at 2.57 Å and 6 Ti (3 at 2.96 and 3 at 2.98 Å)", "Ge2, Ge5 and Ge8": "3 Pd at 2.56 to 2.57 Å, 1 Pt at 2.58 to 2.59 Å and 6 Ti at 2.95 to 2.98 Å", "Ge3, Ge4 and Ge6": "2 Pd at 2.55 to 2.56 Å, 2 Pt at 2.58 Å and 6 Ti at 2.95 to 2.98 Å", "Ge7": "4 Pt at 2.57 Å and 6 Ti at 2.97 Å"}, "lowest_mixture_of_other_formulas": [{"formula": "TiPdGe", "space_group": "Pnma", "share_of_atoms": 0.5, "formation_energy_eV_per_atom": -0.735, "structure_is_from": "the Materials Project"}, {"formula": "TiPtGe", "space_group": "F-43m", "share_of_atoms": 0.5, "formation_energy_eV_per_atom": -0.974, "structure_is_from": "the Materials Project"}], "energy_above_that_mixture_meV_per_atom": 33}, "structure": {"cell": {"a": 7.266, "b": 4.195, "c": 13.912, "beta": 100.02}, "sites": [["Ti", "1a", 0, 0, 0], ["Ti", "1a", 0.2495, 0, 0.75], ["Ti", "1a", 0.4993, 0, 0.5001], ["Ti", "1a", 0.7495, 0, 0.249], ["Ti", "1b", 0.0001, 0.5, 0.4999], ["Ti", "1b", 0.2491, 0.5, 0.249], ["Ti", "1b", 0.4994, 0.5, 0.0002], ["Ti", "1b", 0.7499, 0.5, 0.75], ["Pd", "1a", 0.187, 0, 0.5624], ["Pd", "1a", 0.6871, 0, 0.0618], ["Pd", "1a", 0.9371, 0, 0.8126], ["Pd", "1b", 0.1868, 0.5, 0.0619], ["Pt", "1a", 0.4372, 0, 0.3123], ["Pt", "1b", 0.4374, 0.5, 0.8127], ["Pt", "1b", 0.6874, 0.5, 0.5622], ["Pt", "1b", 0.9369, 0.5, 0.3123], ["Ge", "1a", 0.1249, 0, 0.3755], ["Ge", "1a", 0.3742, 0, 0.1236], ["Ge", "1a", 0.6265, 0, 0.8755], ["Ge", "1a", 0.8766, 0, 0.6258], ["Ge", "1b", 0.123, 0.5, 0.8751], ["Ge", "1b", 0.3728, 0.5, 0.6245], ["Ge", "1b", 0.6243, 0.5, 0.3746], ["Ge", "1b", 0.8741, 0.5, 0.1235]], "relaxed_in": "r²SCAN", "before_relaxation": {"source": "a calculated one from the Open Quantum Materials Database", "space_group": "Pm", "cell": {"a": 7.306, "b": 4.218, "c": 13.989, "beta": 100.02}, "sites": [["Ti", "1a", 0, 0, 0], ["Ti", "1a", 0.2495, 0, 0.7498], ["Ti", "1a", 0.4994, 0, 0.5001], ["Ti", "1a", 0.7497, 0, 0.2494], ["Ti", "1b", 0.0001, 0.5, 0.5], ["Ti", "1b", 0.2495, 0.5, 0.2493], ["Ti", "1b", 0.4996, 0.5, 0.0002], ["Ti", "1b", 0.75, 0.5, 0.7499], ["Pd", "1a", 0.187, 0, 0.5623], ["Pd", "1a", 0.6873, 0, 0.062], ["Pd", "1a", 0.9371, 0, 0.8125], ["Pd", "1b", 0.187, 0.5, 0.0621], ["Pt", "1a", 0.4375, 0, 0.3125], ["Pt", "1b", 0.4375, 0.5, 0.8125], ["Pt", "1b", 0.6874, 0.5, 0.5622], ["Pt", "1b", 0.9371, 0.5, 0.3125], ["Ge", "1a", 0.1251, 0, 0.3755], ["Ge", "1a", 0.3744, 0, 0.1239], ["Ge", "1a", 0.6264, 0, 0.8755], ["Ge", "1a", 0.8765, 0, 0.6255], ["Ge", "1b", 0.1234, 0.5, 0.8751], ["Ge", "1b", 0.373, 0.5, 0.6244], ["Ge", "1b", 0.6246, 0.5, 0.3747], ["Ge", "1b", 0.8744, 0.5, 0.1239]]}}, "notes_on_the_results": {"notes": ["The formation energy is relative to ω-Ti (lower in r²SCAN than its usual form), fcc Pd (ferromagnetic in r²SCAN, unlike the real metal; the moments lower that metal by about 10 meV per Pd atom), fcc Pt and diamond Ge.", "No moments survive from a start with parallel spins.", "The band gap is indirect, from Γ to the zone-boundary point k = (0.5, 0.5, −0.5). The least direct gap lies at Γ. Here k is in the reciprocal axes of the conventional cell."]}, "run_times": {"relaxation_and_ground_state": ["The learned potential PET-MAD, first guess at the structure, which DFT may not use (24 atoms): 17 s on 4 vCPUs (AMD EPYC).", "r²SCAN single point, 2 runs (24 atoms): 29 s (36 k-points) and 54 s (24 k-points, spin-polarised) on 4 vCPUs (AMD EPYC).", "r²SCAN single point, 2 runs (24 atoms): 25 s (96 k-points) and 26 s (100 k-points) on 16 vCPUs (AMD EPYC).", "r²SCAN relaxation (24 atoms, 60 k-points, 4 steps): 28 s on 16 vCPUs (AMD EPYC).", "r²SCAN single point with band energies, 3 runs (24 atoms, 60 k-points): from 20 s (bands at 10 k-points) to 47 s (bands at 111 k-points) on 16 vCPUs (AMD EPYC), summing to 93 s.", "r²SCAN+SOC single point with band energies (24 atoms, 36 k-points, bands at 12 k-points): 69 s on 16 vCPUs (AMD EPYC).", "Together these used 71 vCPU-minutes."]}}